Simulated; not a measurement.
{"formula": "C32H16GeI4N8", "space_group": "P-1", "property": "orbital make-up of the electronic states", "method": {"name": "r²SCAN+rVV10, with Löwdin's projections of the states", "program": "our DFT code", "known_error": "In our tests on 61 crystals, our DFT code and VASP agreed within 0.05 eV on a centre and 1 point on a share nine times in ten, but another choice of orbitals often changes a share by 10 to 60% of itself, and typically moves a centre by 0.1 eV, or by 0.3 for an early metal's d and 0.7 for a metal's p."}, "notes": ["Our DFT code projects the states on free atoms' orbitals, made orthogonal by Löwdin's method, and our own script averages over energy, so counts and shares are approximate.", "A shell's centre is the mean energy of the middle 80% of its filled states, over all its element's atoms, and its marks are the means around their 10% and 90% points. Its count includes its share of the bonds, so a formally empty shell has one too.", "Energies are from the valence-band top, and states are counted down to −12 eV, or −17 for Ge 4s. A shell may have gaps between its marks, so its centre is a mean and needn't be a level. Weight in a distant band can pull a mark far out, and the centre too.", "The shares of the highest filled and the lowest empty state are means over any states that are degenerate with them. Those within 0.3 eV can differ, since a flatter band nearby can outweigh that state.", "The rest of the states lies in shells that aren't named, such as most elements' outer s, or in no orbital, as between the atoms.", "These states are calculated without spin–orbit coupling, which would split I 5p."], "caution": "Some of these results are doubtful; see the notes after them.", "structure": {"cell": {"a": 7.504, "b": 8.564, "c": 12.369, "alpha": 80.88, "beta": 75.36, "gamma": 81.63}, "sites": [["Ge", "1a", 0, 0, 0], ["C", "2i", 0.0117, 0.1702, 0.2974], ["C", "2i", 0.0362, 0.7055, 0.5381], ["C", "2i", 0.0397, 0.1646, 0.4047], ["C", "2i", 0.0597, 0.0537, 0.2196], ["C", "2i", 0.0822, 0.6959, 0.7532], ["C", "2i", 0.0891, 0.7312, 0.8621], ["C", "2i", 0.1316, 0.5716, 0.5883], ["C", "2i", 0.1533, 0.5634, 0.6974], ["C", "2i", 0.1788, 0.8025, 0.1724], ["C", "2i", 0.1852, 0.6697, 0.0286], ["C", "2i", 0.2664, 0.6442, 0.1971], ["C", "2i", 0.2689, 0.561, 0.1077], ["C", "2i", 0.3386, 0.5717, 0.2881], ["C", "2i", 0.3418, 0.4025, 0.1068], ["C", "2i", 0.4084, 0.4124, 0.2881], ["C", "2i", 0.41, 0.3292, 0.1988], ["N", "2i", 0.0037, 0.8836, 0.8756], ["N", "2i", 0.1333, 0.8148, 0.0696], ["N", "2i", 0.1452, 0.9112, 0.2412], ["N", "2i", 0.1671, 0.6316, 0.9334], ["H", "2i", 0.0219, 0.7082, 0.4527], ["H", "2i", 0.1174, 0.0627, 0.4417], ["H", "2i", 0.1889, 0.4722, 0.5409], ["H", "2i", 0.2246, 0.4596, 0.7372], ["H", "2i", 0.3403, 0.638, 0.3555], ["H", "2i", 0.3438, 0.3391, 0.0372], ["H", "2i", 0.4659, 0.205, 0.202], ["H", "2i", 0.4638, 0.35, 0.358], ["I", "2i", 0.3291, 0.114, 0.881], ["I", "2i", 0.4362, 0.0466, 0.6077]], "relaxed_in": "r²SCAN+rVV10", "starting_structure": "a measured one from the Crystallography Open Database"}, "values": {"filled_shells": {"Ge 4s": {"electrons_per_atom": 0.9, "centre_eV": -10.73, "lower_mark_eV": -14.0, "upper_mark_eV": -6.9}, "Ge 4p": {"electrons_per_atom": 1.5, "centre_eV": -5.83, "lower_mark_eV": -9.9, "upper_mark_eV": -3.2}, "C 2p": {"electrons_per_atom": 2.7, "centre_eV": -5.47, "lower_mark_eV": -10.2, "upper_mark_eV": -1.6}, "N 2p": {"electrons_per_atom": 3.5, "centre_eV": -5.12, "lower_mark_eV": -10.2, "upper_mark_eV": -1.7}, "H 1s": {"electrons_per_atom": 0.7, "centre_eV": -6.16, "lower_mark_eV": -10.2, "upper_mark_eV": -3.7}, "I 5p": {"electrons_per_atom": 5.2, "centre_eV": -1.66, "lower_mark_eV": -3.7, "upper_mark_eV": -0.6}}, "shares_within_0.3_eV_of_the_valence_band_top_percent": {"C 2p": 97, "I 5p": 1, "the rest": 1}, "shares_within_0.3_eV_of_the_conduction_band_bottom_percent": {"C 2p": 71, "N 2p": 24, "I 5p": 3, "the rest": 2}, "shares_of_the_highest_filled_state_percent": {"C 2p": 95, "I 5p": 4, "N 2p": 1, "the rest": 1}, "shares_of_the_lowest_empty_state_percent": {"C 2p": 70, "N 2p": 21, "I 5p": 6, "the rest": 3}}, "ground_state": {"method": "r²SCAN+rVV10", "program": "our DFT code", "energy_above_hull_meV_per_atom": 242, "magnetic_order": "none"}, "notes_on_the_results": {"notes": ["What a shell has below the lowest energy that is counted, as in the 2s bands of N, O and F, is left out, so its count can be short. That limit may run through a band here, so the marks and centres of C 2p, N 2p and H 1s may depend on it.", "The remaining notes are on the crystal's structure and ground state.", "In our tests on crystals of molecules, so narrow a gap in r²SCAN+rVV10 was typically 25 to 40% narrower than HSE06's, which may itself be too narrow."]}, "run_times": {"this_property": ["Our DFT code, r²SCAN+rVV10 single point with density of states (61 atoms, 36 k-points, 280-point k-mesh for the density of states): 11 min on 16 vCPUs (Intel Xeon)."]}}